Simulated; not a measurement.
{"film": "amorphous In–Sc oxide (In:Sc = 5:1)", "defect": "one added H", "series": "Added H atoms in amorphous In–Sc oxide (In:Sc = 5:1), from site to site", "method": "Plane-wave PAW DFT in our DFT code, at the one k-point (¼, ¼, ¼) and at the film's own fixed lattice. r²SCAN found the structures, with the middle of a smooth cutoff at 330 eV in the searches and then at 540 eV. HSE06, DD-PBE0 and HISS are single points at those structures, at 510 eV. DD-PBE0 has 1/ε∞ = 0.246 of exact exchange, by the film's calculated ε∞, and HISS is a double range-separated hybrid. An even number of electrons was relaxed without spin, and then tested for a lower magnetic state in r²SCAN, but in the hybrids only at saddles with a narrow gap. \"HSE06, relaxed\" is no single point, but has each structure converged again in HSE06. At each charge DFT relaxed starting structures about the site, and for a full shell that stayed there a learned potential proposed more. The lowest form at the site was taken, which needn't be the lowest in the cell. Where hops were searched, it then settled, step by step, into any lower minimum that it reaches with its electrons kept, either over less than 0.2 eV or, if that minimum is no hop away, by a way no higher than its lowest hop. Values are for the settled form unless they say otherwise. H was searched throughout one sphere, of radius 3.5 Å about an O, so its forms lie at different places. At +1 it's a hydroxyl. At −1 it was searched as H⁻ on metal, and separately as a hydroxyl beside two electrons that metals trap within 4.2 Å of the H, and a level takes the lower of those in each method unless it says otherwise. That second search mostly began by drawing two metals together as the O between them made way, or by making room for a lone pair on any Sn, Sb or Ge. It had no learned potential, hops or settling, so how fast its form arises is unknown, and charge 0 wasn't started from it. A formation energy has the Fermi level at the conduction edge, counts O from ½O₂ and H from ½H₂ at rest, and has Kumagai and Oba's correction for a charge's images. A level (q/q′) is the Fermi level at which those charges tie. Levels are counted from the same method's conduction edge in the perfect cell, with its atoms at rest, so a negative one is in the gap and a positive one in the band. That edge is at Γ, from a 2×2×2 mesh. Electrons that spread over more than a quarter of the atoms are the band's, and give no value. Atoms' shares and charges, lengths and harmonic wavenumbers are r²SCAN's. A free energy adds the ideal gas and three modes for each atom that comes or goes, and no other change in the film's vibrations or edges. To see whether the glass itself had relaxed, each full shell's form was undone, with any missing O put back in the best of up to 25 holes. A form one hop away wasn't, and may include such a gain. It's the end of one of the lowest few hops, and others may end lower. A metal counts as bonded to O and to H within 2.65 and 2.45 Å for In and 2.7 and 2.5 Å for Sc. A bond to O is broken or made if it passes that by 0.15 Å on both sides. Coordinates are in Å from the O, the vacant site, the H or the middle of two H.", "film's_making": "The film is modelled by 6 cubic and periodic cells of 150 atoms, with no surface and no hydrogen of their own. They're fully oxidised (In at +3, Sc at +3), so no cation dopes them, and they have no carriers. A learned potential cooled each from a melt, at 30 K/ps from 1,900 to 700 K, at no pressure. Its cations began mixed at random, and cells so small can't show whether they would separate. 2 more of this film's cells were dropped for beginning to crystallise. r²SCAN relaxed the cells to zero pressure, though a cube keeps a shear stress, mostly of 1 to 2 GPa, and aged them: it put a vacancy (neutral, and +2) or a proton at each O, or a hydride beside each metal atom, relaxed, undid that and relaxed again, and kept forms that were over 0.04 eV lower with no O–O or metal–metal bond. A wider search can still find lower ones. A sputtered or ALD film isn't made so, and its structure may differ.", "known_errors": "A random sample of defects was repeated, across some tens of amorphous oxides of In or Sn with various other cations. At the same structures, 34 r²SCAN levels differed in VASP by 0.03 eV, and 70 formation energies by 0.05 (root mean squares; 2 and 4% of the gap). From each method's conduction edge, 136 levels lay on average 0.53 eV higher in r²SCAN than in the RPA with G₀W₀'s edge, and 0.38 higher in HSE06 (20 and 14% of G₀W₀'s gap). DD-PBE0's and HISS's differed from the RPA's by 2 and 4% of it (root mean squares), though their gaps are 19 and 23% wider. None of those was a one-electron level, or that of a hydroxyl's own search. At 16 sites in ten oxides with other cations than In, Ga and Zn, about 50% more starts were added to r²SCAN's search for a hydroxyl at −1. Fourteen kept their energy within 0.05 eV. One came out 0.09 eV higher, and one 0.74 lower, which lowers its level by about a third of r²SCAN's gap. The following tests are of the same methods in amorphous In–Ga–Zn oxides. At 34 sites r²SCAN's search was repeated with twice the effort and another seed. Of their 60 forms, 49 kept their energy within 0.05 eV. Seven came out lower, by up to 0.4 eV (about 30% of r²SCAN's gap), and four higher, by up to 0.75. Forms in five compositions were relaxed again in cells eight times as large, in r²SCAN at the lower cutoff and with no new search. Some bare vacancies then gave their electrons to the band, and fell by 0.4 to 1.5 eV (30% of r²SCAN's gap or more), so the small cell can hold forms that a film wouldn't. They were all three neutral ones whose filled level lay within 0.3 eV of the conduction edge, three of 13 from there to 0.7, and seven of nine at +1 within 0.6, but none of 13 deeper forms. With electrons kept at the defect, 39 levels moved by 0.05 eV (root mean square; 4% of that gap), and 81 formation energies by 0.06, but 20 others, in which more than five atoms move over 0.5 Å, by 0.18 (15%). Those tests were made before the hydroxyl was searched at −1. With about twice the starts its energy stayed within 0.05 eV at 17 of 24 sites, fell at six, by up to 0.3 eV (about 25% of r²SCAN's gap), and rose at one, by 0.4. A site then also starts from the whole cell's other minima, which lowered about one in eight, by a median of 0.3 eV and up to 1.2. Others may be missed by as much. In cells eight times as large, 20 forms with two electrons trapped beside one H were relaxed again too. Five of the nine whose filled level lay over r²SCAN's conduction edge or within 0.3 eV of it gave them to the band, but none of 11 deeper ones. With their electrons kept, their levels moved by 0.05 eV (root mean square; 3% of r²SCAN's gap). With the hydroxyl, 13 r²SCAN levels differed in VASP by 0.02 eV (2% of the gap), and 11 lay on average 0.57 eV over the RPA's, HSE06's 0.36 over, DD-PBE0's 0.04 under and HISS's 0.06 over (19, 12, 1 and 2% of G₀W₀'s gap). The correction for images puts its whole charge at the H, which by a model of two point charges lowers its level by about 0.02 eV.", "lab_check": "Nothing that this method gives for defects in this film has been checked against measurements. Against six measured amorphous oxides with Sn or Mg, HSE06's gaps were on average 31% too narrow, and HISS's and DD-PBE0's 12 and 15% off (root mean squares). What follows is of the same method in oxides of In, Ga and Zn alone. We found no measured thermodynamic level or formation energy of this defect in an amorphous film, so those and their trends with composition are unchecked. r²SCAN and HSE06 make H a shallow donor in crystalline ZnO, In₂O₃ and β-Ga₂O₃, as H or muonium is observed to be, while DD-PBE0 and HISS put its (+1/−1) level 0.3 eV under β-Ga₂O₃'s conduction edge. In dense amorphous InGaZnO₄ each method makes the lowest H⁺ stabler than the lowest H⁻ up to the conduction edge, in all eight cells, and in HSE06 no neutral atom was stable at any of 58 sites, as measured carriers and muons imply. A hydroxyl beside two trapped electrons, which was searched after that check, is stabler than the cell's lowest H⁺ at the edge in one of them in DD-PBE0 and HISS, and in none in r²SCAN or HSE06. With no bar set, H⁻'s filled level there (at the 50 or so sites where it stood out from the valence band) was on average 27% shallower in HSE06 than a measured state that grows with H but may be OH's, and 3 to 6% deeper in HISS and DD-PBE0. Five of hydrogen's harmonic wavenumbers in crystalline ZnO and In₂O₃ were 5.3% from measured ones in r²SCAN (root mean square, with the stretches' anharmonicity taken out), which just misses our bar of 5%. HSE06's gap of amorphous InGaZnO₄ is 21% under measured ones, and DD-PBE0's and HISS's are 8 to 9% over.", "cell": {"atoms": "In50 Sc10 O90", "side_Å": 12.52, "film's_density_g/cm³": 6.45}, "site": "cell 4, site 125, an O that was chosen at random, apart from its cell's others", "cell's_gap_eV": {"r²SCAN": 1.44, "HSE06": 2.35, "DD-PBE0": 3.01, "HISS": 3.24, "HSE06, relaxed": 2.47}, "calculated_static_permittivity_in_the_correction": 18.0, "charges": [{"charge": "+1", "starting_structures": "54, of which 7 went to another place or bonding", "hydrogen_is": "a hydroxyl", "hydrogen": [{"nearest_O_Å": 0.991, "next_O_Å": 1.83, "between_those_O_Å": 2.8, "nearest_O's_metals": "In at 2.21 Å (6 O), In at 2.21 Å (6 O), In at 2.23 Å (6 O)", "Bader_charge_e": 0.61}], "from_the_chosen_site_Å": 3.21, "film's_change": {"furthest_move": "O by 0.55 Å", "move_over_0.5_Å": "1 O"}, "atoms_within_3.5_Å_xyz": "H 0.00 0.00 0.00; O -0.03 0.99 0.00; O -0.10 -1.79 0.34; In -1.74 1.16 1.43; O -0.69 -0.39 -2.41; In 0.58 1.34 -2.10; In 2.01 -1.71 -0.05; O 2.09 -0.19 -1.67; In 1.69 1.95 1.00; O 2.65 0.03 1.07; O -1.07 -0.25 2.82; O -2.92 1.19 -0.42; In -1.71 -2.65 -0.66; O 0.19 2.03 2.56; In -0.61 -2.24 2.38", "H's_wavenumbers_cm⁻¹": [3238, 1121, 893], "formation_energy_eV": {"r²SCAN": -0.89, "HSE06": -0.79, "DD-PBE0": -0.5, "HISS": -0.49, "HSE06, relaxed": -0.72}, "of_which_the_images'_correction_in_r²SCAN_eV": 0.08, "to_add_for_a_free_energy_eV": {"for its H, against 0.05 bar of H₂": {"250 °C": 0.57}}}, {"charge": "0", "searched_without": "any start from the hydroxyl beside trapped electrons, which with one electron may be a form too, and the lowest", "starting_structures": "2, of which 2 gave electrons to the conduction band", "no_form": "r²SCAN found none here, and the hybrids weren't tried."}, {"charge": "−1", "searched_as": "H⁻ on metal", "starting_structures": "45, of which 6 went to another place or bonding and 8 gave electrons to the conduction band", "hydrogen_is": "H on metal", "hydrogen": [{"nearest_O_Å": 2.562, "its_metals": "In at 1.88 Å (5 O), In at 1.97 Å (5 O)", "Bader_charge_e": -0.47}], "from_the_chosen_site_Å": 2.39, "film's_change": {"furthest_move": "O by 0.35 Å", "bonds_broken": "1 In–O", "bonds_made": "1 In–O"}, "atoms_within_3.5_Å_xyz": "H 0.00 0.00 0.00; In 0.11 -1.72 -0.76; In 0.08 1.71 0.99; O -0.75 -1.98 1.45; O -1.34 2.13 -0.74; O 1.96 -1.83 0.33; O -1.31 -0.94 -2.22; O 1.05 0.41 -2.60; O 0.85 0.54 2.65; O 1.71 2.25 -0.22; Sc -0.80 1.25 -2.58; In 1.16 -1.52 2.31; O -1.78 1.22 2.15; In -2.49 -0.84 1.78; O -3.30 -0.01 0.06", "H's_wavenumbers_cm⁻¹": [1513, 783, 629], "highest_filled_Kohn–Sham_level_with_over_8%_on_H,_where_near_or_over_the_valence_edge_eV": {"r²SCAN": -1.36, "HSE06": -2.12, "DD-PBE0": -2.77, "HISS": -2.88, "HSE06, relaxed": -2.18}, "formation_energy_eV": {"r²SCAN": 0.94, "HSE06": 0.85, "DD-PBE0": 0.55, "HISS": 0.5, "HSE06, relaxed": 0.82}, "of_which_the_images'_correction_in_r²SCAN_eV": 0.07, "to_add_for_a_free_energy_eV": {"for its H, against 0.05 bar of H₂": {"100 °C": 0.3, "250 °C": 0.42}}}, {"charge": "−1", "searched_as": "a hydroxyl beside two trapped electrons", "starting_structures": "89, of which 45 gave electrons to the conduction band, 9 went to another place or bonding and 6 trapped their charge elsewhere in the film. The structure given was relaxed from a minimum of another search in this cell", "hydrogen_is": "a hydroxyl", "hydrogen": [{"nearest_O_Å": 0.986, "next_O_Å": 1.74, "between_those_O_Å": 2.64, "nearest_O's_metals": "Sc at 2.12 Å (6 O), In at 2.20 Å (6 O), In at 2.55 Å (4 O)", "Bader_charge_e": 0.6}], "trapped_electrons": {"of_the_highest_filled_level": "In with 4 O has 27% (and gains 0.76 e), In with 5 O has 11% (and gains 0.23 e)", "closest_of_those_metals": "In–In at 2.85 Å, against 3.22 in the perfect film"}, "from_the_chosen_site_Å": 3.13, "film's_change": {"furthest_move": "O by 1.92 Å", "move_over_0.5_Å": "13 O and 2 In", "bonds_broken": "10 In–O and 1 Sc–O", "bonds_made": "7 In–O and 1 Sc–O"}, "atoms_within_3.5_Å_xyz": "H 0.00 0.00 0.00; O -0.19 0.24 -0.94; O 0.35 -1.19 1.22; O 0.51 2.07 1.00; In -1.29 -2.11 0.29; In 1.13 2.00 -1.02; Sc -2.11 1.09 -1.25; In 2.44 -0.94 0.88; O 2.82 0.60 -0.64; O -2.68 -1.02 -0.85; In 0.98 -1.43 -2.47; O -2.43 1.86 0.67; In -1.10 1.76 2.42; O -0.56 -2.78 -1.66; O 2.45 -2.12 -1.06", "H's_wavenumbers_cm⁻¹": [3276, 1094, 802], "trapped_electrons'_Kohn–Sham_level_eV": {"r²SCAN": -0.1, "HSE06": -0.56, "DD-PBE0": -1.18, "HISS": -0.95, "HSE06, relaxed": -0.72}, "formation_energy_eV": {"r²SCAN": 0.89, "HSE06": 0.47, "DD-PBE0": 0.18, "HISS": 0.06, "HSE06, relaxed": 0.43}, "of_which_the_images'_correction_in_r²SCAN_eV": 0.08, "relaxed_at_+1,_in_r²SCAN_at_the_lower_cutoff": {"over_the_form_given_at_+1_eV": 1.17, "film's_furthest_atom_from_its_first_place_Å": 1.97}}], "level_(+1/−1)_from_the_conduction_edge_eV": {"r²SCAN": 0.89, "HSE06": 0.63, "DD-PBE0": 0.34, "HISS": 0.27, "HSE06, relaxed": 0.58}, "that_level_with_each_form_at_−1_eV": {"searched as H⁻ on metal": {"r²SCAN": 0.92, "HSE06": 0.82, "DD-PBE0": 0.52, "HISS": 0.49, "HSE06, relaxed": 0.77}, "searched as a hydroxyl beside two trapped electrons": {"r²SCAN": 0.89, "HSE06": 0.63, "DD-PBE0": 0.34, "HISS": 0.27, "HSE06, relaxed": 0.58}}, "stable_charge_at_the_conduction_edge,_before_any_hop": {"r²SCAN": "+1", "HSE06": "+1", "DD-PBE0": "+1", "HISS": "+1", "HSE06, relaxed": "+1"}, "those_methods_agree_on_it": true, "notes": ["In the second form at −1, in r²SCAN, the highest filled level lies over the conduction edge or within 0.3 eV of it, so in a larger cell the band may take its electrons.", "In the second form at −1, the film doesn't go back once the defect is undone, but in r²SCAN stays 0.65 eV over where it began."], "note_on_the_runs": "A run of rough relaxations has up to four, with the time of all and the steps of the longest.", "run_times": ["rough r²SCAN relaxations of a search, in our DFT code, 57 runs (150 to 151 atoms): 68 to 1,397 s each on 4 vCPUs (AMD EPYC, AMD EPYC 9755, Intel Xeon).", "relaxations with a learned potential, and not DFT, 2 runs (151 atoms): 7 s each on one shared H100.", "r²SCAN relaxation and single point, in our DFT code, 5 runs (150 to 151 atoms): 245 to 432 s each on 8 vCPUs (AMD EPYC, AMD EPYC 9755).", "single points in HSE06, DD-PBE0, HISS, with the search for lower states, in our DFT code, 4 runs (150 to 151 atoms): 41 to 57 s each on one H100.", "HSE06 relaxation and single point, in our DFT code, 3 runs (151 atoms): 23 s each on one H100.", "r²SCAN force constants by finite differences, in our DFT code, 3 runs (151 atoms): 149 to 522 s each on 8 vCPUs (AMD EPYC, Intel Xeon).", "the molecule H₂ in each method, in our DFT code (2 atoms): 141 s on 8 vCPUs (AMD EPYC).", "HSE06 relaxation and single point, in our DFT code (150 atoms): 766 s on 16 vCPUs (Intel Xeon).", "single points in r²SCAN, HSE06, DD-PBE0, HISS, with the search for lower states, in our DFT code (150 atoms): 118 s on one H100.", "single points in HSE06, with the search for lower states, in our DFT code (150 atoms): 33 s on one H100."]}